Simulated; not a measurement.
{"formula": "CoCrV4O12", "space_group": "P1", "property": "refractive index and optical absorption", "method": {"name": "r²SCAN+U by independent particles, moved to HSE06's gap, without excitons, local fields, phonons or spin–orbit coupling", "program": "dft", "known_error": "We have no test on magnets, and in our tests on 54 other crystals with direct gaps over 1.2 eV, it missed the refractive index measured below the gap by 3% on average."}, "notes": ["HSE06 can hold up moments and open a false gap in a compound that is really a metal, as many with one d electron or a mixed valence are.", "The onsets share the error of HSE06's gap. In our tests on 44 magnetic insulators of 3d metals, HSE06 missed the measured gap, mostly an edge of absorption, by 0.7 eV on average, and was usually too wide.", "Coordinates of k are in the reciprocal axes of the conventional cell.", "The remaining notes are on the crystal's structure and ground state.", "In our tests on oxides, the gap in r²SCAN with a U missed measured ones by 0.5 eV on average, and was about as often too wide as too narrow.", "r²SCAN+U can choose the wrong magnetic order, or give one to a crystal that really has none.", "With a U, an order of the d orbitals can distort a crystal far more than it really does."], "caution": "Some of these results are doubtful; see the notes after them.", "structure": {"cell": {"a": 5.704, "b": 6.631, "c": 6.71, "alpha": 83.75, "beta": 75.36, "gamma": 74.58}, "sites": [["Co", "1a", 0, 0, 0], ["Cr", "1a", 0.5114, 0.166, 0.8267], ["V", "1a", 0.0195, 0.8805, 0.5238], ["V", "1a", 0.0247, 0.4751, 0.1045], ["V", "1a", 0.5216, 0.2855, 0.3037], ["V", "1a", 0.5296, 0.6941, 0.7028], ["O", "1a", 0.0081, 0.704, 0.9697], ["O", "1a", 0.0202, 0.9998, 0.2969], ["O", "1a", 0.1473, 0.2652, 0.9423], ["O", "1a", 0.2201, 0.4527, 0.2677], ["O", "1a", 0.3281, 0.7467, 0.5339], ["O", "1a", 0.4297, 0.8833, 0.8766], ["O", "1a", 0.4688, 0.171, 0.544], ["O", "1a", 0.542, 0.4554, 0.81], ["O", "1a", 0.6198, 0.1245, 0.0882], ["O", "1a", 0.7311, 0.4597, 0.2471], ["O", "1a", 0.8293, 0.7022, 0.5592], ["O", "1a", 0.8856, 0.0549, 0.7122]], "relaxed_in": "r²SCAN+U (U = 2.3 eV on Co, 1 eV on Cr and 1 eV on V)", "starting_structure": "a calculated one from the Alexandria database"}, "values": {"refractive_index_at_long_wavelengths": 2.23, "electronic_permittivity": 4.97, "refractive_index_at_589_nm": 2.38, "refractive_index_at_589_nm_by_polarisation": {"at 30° from a": 2.21, "at 22° from b": 2.33, "at 17° from c": 2.58}, "birefringence_at_long_wavelengths": 0.165, "birefringence_at_589_nm": 0.366, "abbe_number": null, "onset_of_direct_absorption_at_1_per_μm_eV": 1.65, "onset_above_band_gap_eV": 0.08, "onset_of_direct_absorption_at_10_per_μm_eV": 3.72, "direct_absorption_at_589_nm_per_μm": 2.5, "efficiency_of_an_ideal_solar_cell_0.5_μm_thick_by_direct_absorption_percent": 26.5}, "ground_state": {"method": "r²SCAN+U", "program": "dft", "energy_above_hull_meV_per_atom": 49, "magnetic_order": "ferrimagnetic", "kind_of_order_is_decided_in_this_method": false}, "notes_on_the_results": {"notes": ["Every transition is moved up by 1.20 eV, which makes the least direct gap 1.63 eV, as in HSE06. The band gap in HSE06 is 1.57 eV, and without phonons nothing is absorbed between the two.", "The transition across r²SCAN+U's least direct gap, at a point near k = (0.23, 0.02, 0.48), is forbidden or nearly so: its Kane energy 2|p|²/m is under 0.01 eV. No transition at that point up to 3.0 eV higher has a mean Kane energy of 1 eV.", "The polarisations' onsets lie close together: their spread, from where one reaches 1 per μm to where all do, is 0.08 eV.", "Up to 9 eV, the mean ε₂, smoothed by 0.1 eV, has peaks of 1.4 at 2.6 eV and 5.5 at 5.7 eV.", "Light of 589 nm lies above the direct gap, so the index there is the real part of a complex one, which we haven't tested and which can change fast with the wavelength. The mean index doesn't rise from 656 nm to 486, where it is 2.39 and 2.34, so it has no Abbe number.", "Sunlight (AM1.5G) offers 26.5 mA/cm² above the band gap of 1.57 eV, of which a film 500 nm thick on a mirror, with no reflection at its front, absorbs 22.6 by direct transitions. With only the radiative loss of a perfect absorber with that gap, a film's efficiency would be 26.5%. That is as uncertain as the absorption near the edge.", "The shift exceeds the gap that it corrects, so the strength of the absorption near the edge is uncertain. Where that absorption is strong, the index is uncertain too, even at long wavelengths. In a magnet one shift for all transitions is crude, and those within an ion's own shell, which colour many such crystals, are missing.", "The remaining notes are on the crystal's structure and ground state.", "The crystal's relaxation began in space group C2 with 18 atoms in the primitive cell, and didn't keep that symmetry.", "The magnetic order is undecided, since the lowest states are too close to rank with confidence."]}, "run_times": {"this_property": ["HSE06 single point with band energies (18 atoms, 36 k-points, bands at 7 k-points, spin-polarised): 1.7 min on 16 vCPUs (AMD EPYC).", "r²SCAN+U single point with independent-particle optics (18 atoms, 210 k-points, 161 bands, k·p interpolation between the k-points, spin-polarised): 3.2 min on 16 vCPUs (AMD EPYC).", "r²SCAN+U single point with independent-particle optics (18 atoms, 210 k-points, 1 k-point for the optics, 51 empty bands, spin-polarised): 4.2 min on 16 vCPUs (AMD EPYC).", "Together these used 2.4 vCPU-hours."]}}